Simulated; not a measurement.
{"formula": "Sr3Mg4In4", "space_group": "Immm", "property": "relaxed structure and formation energy", "method": {"name": "r²SCAN", "program": "dft", "known_error": "On alloys and other crystals with few anions or none in our tests, it missed measured formation enthalpies by 0.05 eV per atom and volumes by 1.5% on average. Its competing phases and elements may have used one too. Put on one zero, their energies agreed within 0.13 meV per atom in nine of ten, but about one magnetic run in fifty ended in another state."}, "notes": ["A learned potential took the relaxation's first steps, and DFT finished it. No distortion of lower symmetry was looked for, except any that an order of spins or orbitals brings, so the crystal may be unstable against one.", "The hull is built from a list of measured and predicted phases of these elements, in the same method. Most of those were relaxed by a learned potential and then loosely by DFT, which in a few left the potential's cell as it was.", "The states at the Fermi level are averaged over about 0.1 eV.", "A label such as Sr1 counts that element's sites, in the structure's order.", "Our list of phases has no other structure of this formula, so none was compared."], "structure": {"cell": {"a": 4.87, "b": 8.136, "c": 16.284}, "sites": [["Sr", "2a", 0, 0, 0], ["Sr", "4j", 0.5, 0, 0.3747], ["Mg", "8l", 0, 0.3096, 0.3272], ["In", "4h", 0, 0.1829, 0.5], ["In", "4i", 0, 0, 0.2193]], "relaxed_in": "r²SCAN", "before_relaxation": {"source": "a calculated one from the Alexandria database", "space_group": "Immm", "cell": {"a": 4.874, "b": 8.159, "c": 16.423}, "sites": [["Sr", "2a", 0, 0, 0], ["Sr", "4j", 0.5, 0, 0.375], ["Mg", "8l", 0, 0.3093, 0.3282], ["In", "4h", 0, 0.1851, 0.5], ["In", "4i", 0, 0, 0.22]]}}, "values": {"formation_energy_eV_per_atom": -0.394, "energy_above_hull_meV_per_atom": 13, "cohesive_energy_eV_per_atom": 2.38, "band_gap_eV": 0.0, "states_at_fermi_level_per_eV_per_atom": 0.57, "unenhanced_sommerfeld_coefficient_mJ_per_K2_per_mol_of_atoms": 1.33, "density_g_per_cm3": 4.22, "volume_Å3_per_atom": 29.32, "magnetic_order": "none", "dimensions_of_bonding": 3, "is_polar": false, "nearest_neighbours_Å": {"In–In": 2.98, "Mg–In": 2.98, "Sr–In": 3.51}, "neighbours": {"Sr1": "6 In (4 at 3.55 and 2 at 3.57 Å) and 8 Mg at 4.03 Å", "Sr2": "6 In at 3.51 Å, 6 Mg (4 at 3.59 and 2 at 3.64 Å) and 1 Sr at 4.08 Å", "Mg": "4 In (2 at 2.98, 1 at 3.00 and 1 at 3.07 Å), 3 Mg (1 at 3.10 and 2 at 3.63 Å) and 5 Sr (2 at 3.59, 1 at 3.64 and 2 at 4.03 Å)", "In1": "1 In at 2.98 Å, 2 Mg at 3.00 Å and 6 Sr (4 at 3.51 and 2 at 3.55 Å)", "In2": "6 Mg (4 at 2.98 and 2 at 3.07 Å) and 3 Sr (2 at 3.51 and 1 at 3.57 Å)"}, "lowest_mixture_of_other_formulas": [{"formula": "SrMgIn", "space_group": "P4/nmm", "share_of_atoms": 0.545, "formation_energy_eV_per_atom": -0.428, "structure_is_by_analogy": true}, {"formula": "SrMg2In2", "space_group": "I4/mmm", "share_of_atoms": 0.455, "formation_energy_eV_per_atom": -0.382, "structure_is_from": "the Materials Project"}], "energy_above_that_mixture_meV_per_atom": 13}, "notes_on_the_results": {"notes": ["The formation energy is relative to fcc Sr (ferromagnetic in r²SCAN, unlike the real metal; the moments lower it by about 8 meV per atom), hcp Mg and tetragonal In.", "The relaxed crystal is itself among the listed phases, one from Alexandria.", "No moments survive from a start with parallel spins."]}, "run_times": {"relaxation_and_ground_state": ["The learned potential PET-MAD, first guess at the structure, which DFT may not use (11 atoms): 13 s on 4 vCPUs (AMD EPYC).", "r²SCAN single point, 4 runs (11 atoms): from 12 s (120 k-points, light settings) to 30 s (120 k-points, spin-polarised, light settings) on 4 vCPUs (AMD EPYC), summing to 89 s.", "r²SCAN relaxation, 2 runs (11 atoms, 4 steps): 9 s (135 k-points) and 16 s (288 k-points) on 16 vCPUs (AMD EPYC).", "r²SCAN single point with band energies (11 atoms, 135 k-points, bands at 136 k-points): 21 s on 16 vCPUs (AMD EPYC).", "Together these used 19 vCPU-minutes."]}}